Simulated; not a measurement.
{"formula": "Ti4Ta2Sn3C3", "space_group": "C2/c", "property": "electric field gradients and quadrupole couplings", "method": {"name": "r²SCAN", "program": "dft", "known_error": "In our tests on 74 crystals, 83 quadrupole couplings of various elements lay typically 10% from the measured ones, and within 25% four times in five, though small ones can be far off."}, "notes": ["The gradients are for atoms at rest. Vzz is the tensor's principal value of largest size. A coupling is the size of eQVzz/h, for the isotope's tabulated quadrupole moment Q (Stone, IAEA, INDC(NDS)-0833, 2021). A site's number counts its element's sites in the structure's order.", "Spin–orbit coupling is left out, which can move the gradients at and beside Ta and Sn. In our tests it moved some heavy elements' by next to nothing, and Bi's in Bi₂Se₃ by over half.", "The remaining notes are on the crystal's structure and ground state.", "r²SCAN puts grey tin, the reference for Sn, about 0.1 eV per atom too far below white tin, the metal (against the real difference in Mehl et al., arXiv:2010.07168). So a metal's formation energy can be about 0.1 eV too high for each Sn atom, as our fit to measured intermetallics also finds, with a wide scatter. That changes its energy above the hull only where elemental Sn is a competing phase."], "caution": "Some of these results are doubtful; see the notes after them.", "values": {"sites": {"Ti1": {"Vzz_1e21_V_per_m2": 1.49, "asymmetry": 0.28, "Vzz_axis": "at 55° to its shortest bond (to C)", "isotope": "49Ti", "quadrupole_coupling_size_MHz": 8.9, "highest_NQR_line_MHz": 1.89}, "Ti2": {"Vzz_1e21_V_per_m2": 1.49, "asymmetry": 0.24, "Vzz_axis": "at 55° to its shortest bond (to C)", "isotope": "49Ti", "quadrupole_coupling_size_MHz": 8.87, "highest_NQR_line_MHz": 1.89}, "Ta": {"Vzz_1e21_V_per_m2": 8.67, "asymmetry": 0.16, "isotope": "181Ta", "quadrupole_coupling_size_MHz": 664, "highest_NQR_line_MHz": 142}, "Sn1": {"Vzz_1e21_V_per_m2": -26.7, "asymmetry": 0.07}, "Sn2": {"Vzz_1e21_V_per_m2": -27.0, "asymmetry": 0.07}, "C1": {"Vzz_1e21_V_per_m2": -0.66, "asymmetry": 0.46}, "C2": {"Vzz_1e21_V_per_m2": 0.33, "asymmetry": 0.14}}}, "structure": {"cell": {"a": 9.492, "b": 5.489, "c": 14.225, "beta": 102.81}, "sites": [["Ti", "8f", 0.1109, 0.0789, 0.0834], ["Ti", "8f", 0.2203, 0.0853, 0.4166], ["Ta", "8f", 0.0579, 0.4149, 0.9174], ["Sn", "4e", 0, 0.919, 0.25], ["Sn", "8f", 0.1676, 0.4155, 0.2493], ["C", "4c", 0.25, 0.25, 0], ["C", "8f", 0.0837, 0.2488, 0.5]], "relaxed_in": "r²SCAN", "starting_structure": "a calculated one from the Open Quantum Materials Database"}, "ground_state": {"method": "r²SCAN", "program": "dft", "energy_above_hull_meV_per_atom": 26, "magnetic_order": "none"}, "notes_on_the_results": {"notes": ["At Ta, Sn1, Sn2, C1 and C2, a coarser mesh of k-points may change the gradient by up to a quarter, or by 0.04 × 10²¹ V/m² where it is small."]}, "run_times": {"this_property": ["r²SCAN single point with electric field gradients, 2 runs (24 atoms): 29 s (243 k-points) and 42 s (576 k-points) on 16 vCPUs (AMD EPYC)."]}}